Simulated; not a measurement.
{"formula": "SrFeGe2", "space_group": "P2_1/m", "property": "relaxed structure and formation energy", "method": {"name": "r²SCAN", "program": "dft", "known_error": "On magnetic metals in our tests, it missed measured formation enthalpies by 0.08 eV per atom and volumes by 2% on average. Its competing phases and elements may have used any of our builds. Put on one zero, their energies agreed within 0.13 meV per atom in nine of ten, but about one magnetic run in fifty ended in another state."}, "notes": ["A learned potential took the relaxation's first steps, and DFT finished it. No distortion of lower symmetry was looked for, except any that an order of spins or orbitals brings, so the crystal may be unstable against one.", "The hull is built from a list of measured and predicted phases of these elements, in the same method. Most of those were relaxed by a learned potential and then loosely by DFT, which in a few left the potential's cell as it was.", "In our tests the cohesive energies of 22 transition metals missed by 0.4 eV per atom on average, and a compound carries its elements' errors in proportion.", "The states at the Fermi level are averaged over about 0.1 eV.", "A label such as Ge1 counts that element's sites, in the structure's order.", "r²SCAN puts the magnetic metals Cr, Fe and Co too low in energy beside many of their compounds, so one that has been made can seem unstable, most of all where that element is among its competing phases. In our tests, the formation energies of CoSb, Co₂P, Zr₂Co, HfCo₂, FeGe, FeSi and Cr₃Si lay about 0.1 to 0.2 eV per atom above measured ones, but those of Pt's alloys with Cr or Fe (CrPt₃, FePt, FePt₃ and Fe₃Pt) lay about as far below.", "r²SCAN can give a metal moments that are too large, or that the real one lacks, and can choose the wrong order."], "structure": {"cell": {"a": 4.566, "b": 4.205, "c": 9.01, "beta": 103.82}, "sites": [["Sr", "2e", 0.0989, 0.25, 0.2053], ["Fe", "2e", 0.3373, 0.25, 0.634], ["Ge", "2e", 0.46, 0.25, 0.9131], ["Ge", "2e", 0.7763, 0.25, 0.506]], "relaxed_in": "r²SCAN", "before_relaxation": {"source": "a guess, made by putting other elements into another crystal's structure, and relaxing or resizing it with learned potentials", "space_group": "Cmcm", "cell": {"a": 4.607, "b": 16.679, "c": 4.348}, "sites": [["Sr", "4c", 0, 0.1034, 0.25], ["Fe", "4c", 0, 0.312, 0.25], ["Ge", "4c", 0, 0.4548, 0.25], ["Ge", "4c", 0, 0.7498, 0.25]]}}, "values": {"formation_energy_eV_per_atom": -0.315, "energy_above_hull_meV_per_atom": 121, "cohesive_energy_eV_per_atom": 3.87, "band_gap_eV": 0.0, "states_at_fermi_level_per_eV_per_atom": 0.46, "unenhanced_sommerfeld_coefficient_mJ_per_K2_per_mol_of_atoms": 1.07, "density_g_per_cm3": 5.71, "volume_Å3_per_atom": 21.0, "magnetic_order": "antiferromagnetic", "kind_of_order_is_decided_in_this_method": true, "net_moment_μB_per_formula_unit": 0.0, "dimensions_of_bonding": 3, "is_polar": false, "nearest_neighbours_Å": {"Fe–Ge": 2.44, "Sr–Ge": 3.26}, "neighbours": {"Sr": "10 Ge at 3.26 to 3.59 Å and 4 Fe (2 at 3.37 and 2 at 3.44 Å)", "Fe": "5 Ge (3 at 2.44, 1 at 2.54 and 1 at 2.55 Å) and 4 Sr (2 at 3.37 and 2 at 3.44 Å)", "Ge1": "1 Fe at 2.44 Å, 2 Ge at 2.59 Å and 6 Sr at 3.26 to 3.43 Å", "Ge2": "4 Fe (2 at 2.44, 1 at 2.54 and 1 at 2.55 Å), 4 Ge (2 at 2.95 and 2 at 3.27 Å) and 4 Sr (2 at 3.29, 1 at 3.38 and 1 at 3.59 Å)"}, "shortest_distances_of_other_pairs_Å": {"Fe–Fe": 3.76}, "lowest_mixture_of_other_formulas": [{"formula": "SrGe2", "space_group": "P-3m1", "share_of_atoms": 0.667, "formation_energy_eV_per_atom": -0.572, "structure_is_from": "the Materials Project"}, {"formula": "Fe9Ge", "space_group": "C2/m", "share_of_atoms": 0.278, "formation_energy_eV_per_atom": -0.05, "structure_is_by_analogy": true}, {"formula": "SrGe", "space_group": "Cmcm", "share_of_atoms": 0.056, "formation_energy_eV_per_atom": -0.721, "structure_is_from": "the Materials Project"}], "energy_above_that_mixture_meV_per_atom": 121}, "notes_on_the_results": {"notes": ["The crystal's relaxation began in space group Cmcm with 8 atoms in the primitive cell, and didn't keep that symmetry.", "The formation energy is relative to fcc Sr (ferromagnetic in r²SCAN, unlike the real metal; the moments lower that metal by about 8 meV per Sr atom), ferromagnetic bcc Fe and diamond Ge.", "No other structure of this formula was found to lie lower."]}, "run_times": {"relaxation_and_ground_state": ["The learned potential PET-OMat, first guess at the structure, which DFT may not use (8 atoms): 12 s on 4 vCPUs (AMD EPYC).", "r²SCAN single point, 7 runs (8 atoms): from 9 s (270 k-points, light settings) to 27 s (270 k-points, spin-polarised, light settings) on 4 vCPUs (AMD EPYC), summing to 2.3 min.", "r²SCAN single point, 12 runs (spin-polarised): from 9 s (16 atoms, 160 k-points, light settings) to 52 s (16 atoms, 294 k-points) on 16 vCPUs (AMD EPYC), summing to 4.2 min.", "r²SCAN relaxation, 3 runs (spin-polarised): from 25 s (8 atoms, 280 k-points, 8 steps) to 59 s (16 atoms, 112 k-points, 8 steps) on 16 vCPUs (AMD EPYC), summing to 2.2 min.", "r²SCAN single point with band energies (16 atoms, 294 k-points, bands at 172 k-points, spin-polarised): 56 s on 16 vCPUs (AMD EPYC).", "Together these used 2.1 vCPU-hours."]}}